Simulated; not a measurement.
{"formula": "CaY2Zn", "space_group": "P4mm", "property": "Bader charges", "method": {"name": "r²SCAN, with Bader's analysis of an all-electron density by linearised augmented plane waves (LAPW), on the structure that was relaxed by PAW", "program": "The DFT code, after a first analysis in the DFT code", "known_error": "LAPW is used since a first analysis by PAW showed a very flat density between the atoms. There a small change of the density can create, remove or multiply the electrons outside the atoms, and the DFT code warns that even a small error or strain can change an atom's charge by over 1 e. We give no figure for LAPW's own error, and these values are for one functional, one volume and one k-mesh, and for its default basis. A larger basis can still change or remove a faint maximum."}, "notes": ["Sites are numbered by element in the order of the structure's list, and are given only where an element's atoms differ by 0.05 e or more.", "A Bader charge is not an oxidation state: in a salt it's usually smaller, and in an alloy it also counts how the atoms share the space.", "Our own script averages the atoms' charges, and gives any maximum of the density on a bond between two like atoms of a non-metal or metalloid to those atoms.", "Electrons between the atoms, as in an electride, count as an atom's unless the density has a maximum there.", "The remaining notes are on the crystal's structure and ground state.", "r²SCAN can give a metal moments that are too large, or that the real one lacks, and can choose the wrong order."], "caution": "The crystal's structure or ground state is in some doubt; see the notes after the results.", "values": {"mean_charges_e": {"Ca": 1.2, "Y": 0.25, "Zn": -1.7}, "charges_of_unlike_sites_e": {"Y1": 0.96, "Y2": -0.46}, "mean_basin_volumes_Å3": {"Ca": 17.9, "Y": 33.4, "Zn": 34.5}}, "structure": {"cell": {"a": 3.611, "c": 9.139}, "sites": [["Ca", "1a", 0, 0, 0], ["Y", "1a", 0, 0, 0.3942], ["Y", "1b", 0.5, 0.5, 0.6686], ["Zn", "1b", 0.5, 0.5, 0.2127]], "relaxed_in": "r²SCAN", "starting_structure": "a calculated one from the Alexandria database"}, "ground_state": {"method": "r²SCAN", "program": "dft", "energy_above_hull_meV_per_atom": 88, "magnetic_order": "antiferromagnetic", "kind_of_order_is_decided_in_this_method": false}, "notes_on_the_results": {"notes": ["LAPW finds no maxima of the density that belong to no atom, but a small change of the density could create some.", "A run by PAW on the same build, with a cutoff of 700 eV, has no electrons outside the atoms, and the same charges within 0.03 e.", "The LAPW run was spin-polarised, and its cell of 8 atoms ended with an absolute magnetisation of 2.99 μB, for the first analysis's 2.99.", "The remaining notes are on the crystal's structure and ground state.", "The magnetic order is undecided, since the lowest states are too close to rank with confidence."]}, "run_times": {"this_property": ["r²SCAN single point with Bader charges (8 atoms, 900 k-points, spin-polarised): 96 s on 16 vCPUs (Intel Xeon).", "r²SCAN all-electron LAPW single point with Bader charges (8 atoms, 900 k-points, spin-polarised): 5.2 min on 4 vCPUs (Intel Xeon).", "r²SCAN single point with Bader charges (8 atoms, 900 k-points, spin-polarised, 700 eV cutoff): 7.2 min on 4 vCPUs (Intel Xeon).", "Together these used 75 vCPU-minutes."]}}